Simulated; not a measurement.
{"material": "Ta5As4", "space_group": "I4/m (87)", "method": "Plane-wave PAW DFT in our DFT code, on a perfect, fully ordered crystal, which may really be disordered, or stable only at another pressure or temperature. The main method, r²SCAN, relaxed it at 0 K within its space group, and searched its primitive cell for a lower electronic or magnetic state. Its Fermi surface is in r²SCAN, PBEsol, LAK (the meta-GGA of Lebeda, Aschebrock and Kümmel), HSE06 and r²SCAN with spin–orbit coupling, all from that structure and any moments, with no further search. Spin–orbit coupling is left out unless it's named. The interpolated bands were cut into sheets at a row of energies, for a thermal mean at 295 K, and Chambers's formula was summed over the electrons' semiclassical orbits on them, without magnetic breakdown. Except in any section on phonons, the scattering isn't calculated. Every state is assumed to have either the same mean free path λ or the same relaxation time, whose size then cancels from the weak-field Hall coefficient. In r²SCAN with spin–orbit coupling the sheets are the program's coarser ones, since the run with the usual ones failed. The Hall tensors for assumed scattering in r²SCAN with spin–orbit coupling, at 295 K, and any bands' parts of them, come instead from further runs, in which our own code summed the weak-field limit of Chambers's formula over the sheets' triangles, with no orbits. Those sheets were cut at the usual accuracy, though in r²SCAN with spin–orbit coupling without the program's optional refinement.", "definitions": "The Hall tensor R is that of E = (R B) × J, and is negative for electrons. Its mean is a third of its trace. The Hall density is 1/|eR|, from that mean, and counts the carriers only for a single round pocket. ρλ is the resistivity times an equal path, and its mean is that of the mean conductivity. The Hall mobility is the size of the mean R over the mean resistivity, so in an anisotropic metal it mixes directions. It's left out where the anisotropy is extreme, or puts it above the mobility for every choice of axes. The ballistic conductance is per area of the named plane. x lies along a, y in the plane of a and b, and z at right angles to both.", "tests": "Our tests, as shares of a Hall tensor's largest component (or of 0.5e-10 m³/C, if that is more), for assumed scattering: in the main method, finer meshes and sheets moved about 4,000 metals' tensors at 0 K by a median 0.3%, about one in 100 by over 10%, and the worst by 56%. Our own sum over the triangles stands in for the orbits where the usual sheets failed, where ρλ differs over tenfold between directions, or where the tensors at 0 and 295 K lie very far apart. In PBEsol, VASP with BoltzTraP2 repeated 131 cells of up to 8 atoms within a median 2.5% for equal paths and 5% for equal times, though a tenth were over about 20% off, and the worst 73%. The finer settings moved the mean transverse magnetoresistance at 100 T nm by a median 0.3% of itself and up to 20%, where it's over 0.001%. HSE06's k-mesh is twice as coarse as the others', and neither it nor the phonons' meshes were tested.", "lab_check": "Our Hall coefficients missed their lab check, which was fixed beforehand for equal paths. In 15 nonmagnetic compounds at room temperature, two of them silicides and none an aluminide, the main method's differed from the measured ones by a median 59%, with one sign wrong, and 5 of 14 elements' signs were wrong too. For equal times the compounds' differed by 57%, with no sign wrong. With the phonons' own scattering they differed by 39%, with no sign wrong, in the 14 that gave a value. Most of the measurements are of films or were read off figures, and three doubtful ones were left out. Other studies of three of our worst misses, which we looked for only afterwards, differ from those used by up to tenfold and lie nearer to ours, so these figures may overstate our errors up to twofold.", "doubts": ["Some of these results are doubtful; see the notes after them."], "with_the_phonons'_scattering": "Its phonons weren't calculated, so its stability is unchecked too.", "Hall_coefficient_at_295_K_for_assumed_scattering_1e-10_m3_C": {"r²SCAN": {"equal_mean_free_paths": {"field along a": 1.7, "field along c": -27.4, "mean": -7.99}, "equal_relaxation_times": {"field along a": 0.586, "field along c": -36.9, "mean": -11.9}}, "PBEsol": {"equal_mean_free_paths": {"field along a": 5.3, "field along c": -25.1, "mean": -4.83}, "equal_relaxation_times": {"field along a": 3.12, "field along c": -32.5, "mean": -8.77}}, "LAK": {"equal_mean_free_paths": {"field along a": 1.12, "field along c": -26.8, "mean": -8.19}, "equal_relaxation_times": {"field along a": 0.014, "field along c": -37.4, "mean": -12.4}}, "HSE06": {"equal_mean_free_paths": {"field along a": 0.857, "field along c": -29.3, "mean": -9.19}, "equal_relaxation_times": {"field along a": 0.207, "field along c": -40.2, "mean": -13.3}}, "r²SCAN with spin–orbit coupling": {"equal_mean_free_paths": {"field along a": 0.68, "field along c": -25.1, "mean": -7.9}, "equal_relaxation_times": {"field along a": 3.44, "field along c": -26.1, "mean": -6.4}}}, "its_mean_for_equal_paths": {"sign": "All 5 methods with a value have it negative, though they share that assumption.", "range_across_methods_1e-10_m3_C": 4.36, "as_percent_of_their_mean_size": 57.0}, "from_that_mean": {"r²SCAN": {"sign": "as of electrons", "Hall_density_1e22_per_cm3": 0.781, "Hall_density_per_atom": 0.145, "Hall_mobility_for_each_nm_of_path_cm2_V_s": 2.62}, "PBEsol": {"sign": "as of electrons", "Hall_density_1e22_per_cm3": 1.29, "Hall_density_per_atom": 0.239, "Hall_mobility_for_each_nm_of_path_cm2_V_s": 1.67}, "LAK": {"sign": "as of electrons", "Hall_density_1e22_per_cm3": 0.762, "Hall_density_per_atom": 0.141, "Hall_mobility_for_each_nm_of_path_cm2_V_s": 2.65}, "HSE06": {"sign": "as of electrons", "Hall_density_1e22_per_cm3": 0.679, "Hall_density_per_atom": 0.126, "Hall_mobility_for_each_nm_of_path_cm2_V_s": 2.91}, "r²SCAN with spin–orbit coupling": {"sign": "as of electrons", "Hall_density_1e22_per_cm3": 0.79, "Hall_density_per_atom": 0.146, "Hall_mobility_for_each_nm_of_path_cm2_V_s": 2.13}}, "by_band_in_r²SCAN_for_equal_paths": {"about": "The bands near the Fermi level, upwards in energy, but for those with next to no part. Two that a screw axis sticks together on a face of the zone count as one.", "bands": [{"percent_of_the_conductivity": 17.4, "part_of_the_mean_Hall_coefficient_1e-10_m3_C": 7.35}, {"percent_of_the_conductivity": 78.6, "part_of_the_mean_Hall_coefficient_1e-10_m3_C": -11.2}, {"percent_of_the_conductivity": 4.0, "part_of_the_mean_Hall_coefficient_1e-10_m3_C": -4.14}]}, "magnetoresistance": {"about": "The rise of the resistivity in a field, in % and to no finer than 0.001, for equal paths. It depends only on the field times the path. A mean is over fields and currents along x, y and z. These values have no lab check.", "transverse_mean": {"r²SCAN": {"100 T nm": 2.9, "1000 T nm": 67.0}, "PBEsol": {"100 T nm": 2.6, "1000 T nm": 61.0}, "LAK": {"100 T nm": 2.9, "1000 T nm": 67.0}, "HSE06": {"100 T nm": 2.9, "1000 T nm": 68.0}, "r²SCAN with spin–orbit coupling": {"100 T nm": 2.2, "1000 T nm": 56.0}}, "longitudinal_mean": {"r²SCAN": {"100 T nm": 2.0, "1000 T nm": 44.0}, "PBEsol": {"100 T nm": 1.8, "1000 T nm": 45.0}, "LAK": {"100 T nm": 1.9, "1000 T nm": 41.0}, "HSE06": {"100 T nm": 1.8, "1000 T nm": 42.0}, "r²SCAN with spin–orbit coupling": {"100 T nm": 1.4, "1000 T nm": 35.0}}, "in_r²SCAN_at_100_T_nm": {"field along x": {"current along x": 2.6, "current along y": 3.8, "current along z": 2.7}, "field along y": {"current along x": 3.8, "current along y": 2.6, "current along z": 2.7}, "field along z": {"current along x": 2.4, "current along y": 2.4, "current along z": 0.81}}}, "Fermi_surface": {"r²SCAN": {"rho_lambda_1e-16_ohm_m2": {"along a": 42.3, "along c": 19.6, "mean": 30.5}, "mean_speed_1e5_m_s": 4.3, "ballistic_conductance_1e15_S_m2": {"(001)": 0.325, "(100)": 0.201, "(110)": 0.197, "(101)": 0.314, "(111)": 0.304}}, "PBEsol": {"rho_lambda_1e-16_ohm_m2": {"along a": 38.2, "along c": 19.5, "mean": 28.9}, "mean_speed_1e5_m_s": 4.07, "ballistic_conductance_1e15_S_m2": {"(001)": 0.332, "(100)": 0.217, "(110)": 0.215, "(101)": 0.322, "(111)": 0.313}}, "LAK": {"rho_lambda_1e-16_ohm_m2": {"along a": 43.4, "along c": 19.5, "mean": 30.8}, "mean_speed_1e5_m_s": 4.4, "ballistic_conductance_1e15_S_m2": {"(001)": 0.324, "(100)": 0.196, "(110)": 0.194, "(101)": 0.313, "(111)": 0.303}}, "HSE06": {"rho_lambda_1e-16_ohm_m2": {"along a": 45.0, "along c": 19.8, "mean": 31.6}, "mean_speed_1e5_m_s": 4.96, "ballistic_conductance_1e15_S_m2": {"(001)": 0.319, "(100)": 0.19, "(110)": 0.188, "(101)": 0.307, "(111)": 0.297}}, "r²SCAN with spin–orbit coupling": {"rho_lambda_1e-16_ohm_m2": {"along a": 50.4, "along c": 24.3, "mean": 37.1}, "mean_speed_1e5_m_s": 3.73, "ballistic_conductance_1e15_S_m2": {"(001)": 0.265, "(100)": 0.167, "(110)": 0.164, "(101)": 0.255, "(111)": 0.248}}}, "at_0_K": {"Hall_coefficient_1e-10_m3_C": {"r²SCAN": {"equal_mean_free_paths": {"field along a": 5.03, "field along c": -27.8, "mean": -5.92}, "equal_relaxation_times": {"field along a": 1.66, "field along c": -39.4, "mean": -12.0}}}, "largest_change_of_a_component_with_finer_meshes_and_sheets_in_r²SCAN": {"equal_mean_free_paths": {"1e-10_m3_C": 0.06, "percent_of_the_largest_component": 0.2}, "equal_relaxation_times": {"1e-10_m3_C": 0.12, "percent_of_the_largest_component": 0.3}}}, "copper_calculated_likewise": {"Hall_coefficient_at_295_K_1e-10_m3_C": {"with_the_phonons'_scattering": {"r²SCAN": -0.399, "PBEsol": -0.389, "RPBE": -0.477}, "equal_mean_free_paths": {"r²SCAN": -0.357, "PBEsol": -0.358, "LAK": -0.35, "HSE06": -0.375}, "equal_relaxation_times": {"r²SCAN": -0.452, "PBEsol": -0.453, "LAK": -0.444, "HSE06": -0.472}}, "transverse_magnetoresistance_at_100_T_nm_percent": {"r²SCAN": 0.027, "PBEsol": 0.027, "LAK": 0.027, "HSE06": 0.028}}, "structure_in_r²SCAN": {"conventional_cell": {"lengths_A": [9.833, 9.833, 3.4473], "angles_deg": [90.0, 90.0, 90.0]}, "primitive_vectors_A": [[-4.9165, 4.9165, 1.7237], [4.9165, -4.9165, 1.7237], [4.9165, 4.9165, -1.7237]], "fractional_sites": [["Ta", 0.0, 0.0, 0.0], ["Ta", 0.3686, 0.3055, 0.6741], ["Ta", 0.6314, 0.6945, 0.3259], ["Ta", 0.3055, 0.6314, 0.9369], ["Ta", 0.6945, 0.3686, 0.0631], ["As", 0.2827, 0.0526, 0.3353], ["As", 0.7173, 0.9474, 0.6647], ["As", 0.0526, 0.7173, 0.7699], ["As", 0.9474, 0.2827, 0.2301]]}, "notes_on_the_results": {"doubts": ["In r²SCAN its ρλ differs 2.2-fold between directions, so a polycrystal's Hall coefficient can lie far from this mean."]}, "run_times": ["relaxation of the crystal in our DFT code, with no result as it ran out of memory: 1,072 s on 32 vCPUs (AMD EPYC 9755).", "r²SCAN relaxation of the crystal, with a search for lower electronic states, in our DFT code (9 atoms): 1,067 s on 60 vCPUs (Intel Xeon).", "r²SCAN Fermi sheets at 295 K, with their orbits in a magnetic field, in our DFT code (9 atoms): 196 s on 16 vCPUs (AMD EPYC).", "r²SCAN Fermi sheets at 0 K, with their orbits in a magnetic field, in our DFT code, 2 runs (9 atoms): 134 to 138 s each on 16 vCPUs (AMD EPYC, Intel Xeon).", "PBEsol Fermi sheets at 295 K, with their orbits in a magnetic field, in our DFT code (9 atoms): 187 s on 16 vCPUs (Intel Xeon).", "LAK Fermi sheets at 295 K, with their orbits in a magnetic field, in our DFT code (9 atoms): 207 s on 16 vCPUs (Intel Xeon).", "HSE06 Fermi sheets at 295 K, with their orbits in a magnetic field, in our DFT code (9 atoms): 875 s on 16 vCPUs (Intel Xeon).", "r²SCAN with spin–orbit coupling Fermi sheets at 295 K, with their orbits in a magnetic field, in our DFT code, in which at least one calculation stopped for want of memory, 2 runs: 297 to 365 s each on 16 vCPUs (Intel Xeon).", "r²SCAN with spin–orbit coupling Fermi sheets at 295 K, with their orbits in a magnetic field, in our DFT code (9 atoms): 438 s on 32 vCPUs (Intel Xeon).", "r²SCAN with spin–orbit coupling Fermi sheets at 295 K, for the sum over their triangles, in our DFT code, in which at least one calculation stopped for want of memory: 1,019 s on 16 vCPUs (Intel Xeon).", "r²SCAN with spin–orbit coupling Fermi sheets at 295 K, for the sum over their triangles, in our DFT code (9 atoms): 439 s on 32 vCPUs (Intel Xeon)."]}